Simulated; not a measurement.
{"case": "C in place of Si at the interface of C49-TiSi₂(131) on Si(111)", "method": "The results below are calculated by density functional theory, and not measured. Each follows the name of its functional. The learned potential PET-MAD relaxed 310 starting structures. From its lowest, undistorted sites and forms found in other regions, r²SCAN in our DFT code (PAW, 500 eV, Gaussian smearing of 0.1 eV) relaxed 24 to 0.02 eV/Å on a shifted 3×2 k-mesh, and gave the listed sites' values on 6×4. The slab has a dipole correction. Its two ends are held, at the distance that PET-MAD's relaxation or else the clean cell gave, unless r²SCAN's stress across it was over 0.3 GPa and so reset that. HSE06, also in our DFT code, ran on the whole cell at r²SCAN's structures. Its value is its difference from r²SCAN on 4×3, added to r²SCAN's. Taking that on 3×2 instead moves the energies and shifts that are given by up to 0.01 eV. For 6 of HSE06's sites our DFT code warned that a state with a gap or unpaired electrons might lie lower, which wasn't pursued. Band edges are the bulk crystal's in the same functional, placed in the cell by the potential at its atoms. For the lower density, only each region's lowest site, and any undistorted rival of a distorted one, were relaxed again by r²SCAN in a wider cell, with spin where they had it and values on 3×3. The meshes leave a change of under about 0.03 eV between the densities unresolved. A site has spin only where a moment is given. Nothing has spin–orbit coupling.", "check_against_measurements": "This method failed its check against measurements: r²SCAN missed 14 segregation and partition energies at silicides and germanides by 0.46 eV (root mean square), against 0.28 eV for guessing zero, though nearly all of those rest on one study each and about half weren't at equilibrium. Its shifts at the lowest site missed 22 measured changes in the effective barrier, mostly at unknown densities of dopant, by 0.26 eV, against 0.29 eV for guessing no change, and had the right sign for only 11 of the 15 that were 0.1 eV or more. No measurement tested the segregation energy from the semiconductor's interior, which site is lowest, the barriers themselves, or any value in HSE06 or at the lower density.", "numerical_checks": "In 24 cases at contacts, r²SCAN single points in VASP came within 0.08 eV of our DFT code's for one segregation energy each and any shift, and a finer k-mesh moved those by up to 0.04 eV. A longer search found no lower site for that energy but for a form of Se in Si that only a dense sheet can take. A slab thinner by a fifth moved four dopants' energies at one contact by up to 0.07 eV from the semiconductor's interior and 0.13 eV from the metal's.", "limits": "This is one ordered interface at 0 K, with one dopant atom in each cell. It has no steps, dislocations, vacancies, clusters or second phases, which can dominate a real sample, and nothing tests whether so much of the dopant would dissolve.", "interface": "Calculated figures here are r²SCAN's, unless another method is named. C49-TiSi₂ (space group Cmcm, with a = 3.53, b = 13.52 and c = 3.57 Å before straining) is laid with its (131) face on Si(111), and its [1 −1 2] direction along the semiconductor's [1 0 −1]. The semiconductor has r²SCAN's own lattice, and the contact is strained to fit it, by −1.8% along that direction and +1.1% across it, with a shear strain of 1.5%. This orientation was picked because it fits a small cell, and needn't be the one in which a real film grows. The Si ends in a plane of 6 Si. The next plane has 8 Si and 4 Ti, and the one over it 8 Si and 4 Ti. The bonds from the semiconductor to the contact, up to 1.2 times the sum of the covalent radii, are 4 Si–Ti of 2.55 to 3.00 Å and 4 Si–Si of 2.40 to 2.53 Å. The slab has 29 Å of the semiconductor under 16 Å of the contact. The contact's far face is held on the strained crystal's sites, and is bare. Hydrogen closes every bond of the semiconductor's far face. The learned potential PET-MAD searched over where each crystal ends and how the two lie, with single atoms of Ti and Si added or removed, and r²SCAN relaxed 10 of its lowest structures. The lowest of those was taken. Short anneals with that potential then found no lower arrangement of the same atoms. The search may have missed a lower structure, and kept only abrupt ones, so any mixing or further reaction of the two crystals is left out. The structure wasn't compared with a measured one.", "definitions": "The segregation energy is that of the cell with C on the lowest site found at the interface, less that with it on the lowest found in one side's interior, both in place of Si. It is negative where the dopant prefers the interface, which reaches from about 4.7 Å under the boundary to 4.5 Å over it. The boundary is the height at which Si, below, meets C49-TiSi₂. The energies in sites count from that lowest site at the interface. Every cell is neutral and has one dopant, so in an interior too the dopants form a sheet. Its carriers can pass to the other side, 1 to 2 nm away, so that reference isn't a bulk crystal's at a set Fermi level. The shift is the doped cell's barrier for electrons less the clean cell's, from the electrostatic potential at the deep atoms of each side, so that it includes any band bending in the first 1 to 2 nm. The barrier for holes changes by as much the other way. A barrier lies between the Fermi level and a band edge of bulk Si, and is negative where the Fermi level is in that band. C was also tried in place of Ti or as an interstitial, with DFT only where the potential put that near the lowest. Sites that replace different atoms are compared at the chemical potentials that the crystals Si and TiSi₂ set.", "warnings": ["Some of these results are doubtful; see the notes after them."], "dopant_density_in_1e14_per_cm2": 1.3, "segregation_energy_eV": {"from the interior of Si": {"r2SCAN": -0.51, "HSE06": -0.61}, "from the interior of C49-TiSi₂": {"r2SCAN": -1.01, "HSE06": -1.31}}, "electron_barrier_shift_eV": {"r2SCAN": -0.03, "HSE06": -0.05}, "lowest_site_at_the_interface": {"relaxed_in": "r2SCAN", "place": "the second atomic layer of Si", "sort": "in place of Si", "height_over_the_boundary_A": -2.2, "neighbours": "4 Si at 1.90 to 1.98 Å", "replaces_atom": 121, "largest_move_of_another_atom_A": 1.0}, "partition_energy_eV": {"inside C49-TiSi₂ less inside Si": {"r2SCAN": 0.5, "HSE06": 0.7}}, "barriers_eV": {"r2SCAN": {"clean": {"for electrons": 0.68, "for holes": 0.1}, "doped": {"for electrons": 0.65, "for holes": 0.13}}, "HSE06": {"clean": {"for electrons": 0.89, "for holes": 0.26}, "doped": {"for electrons": 0.84, "for holes": 0.31}}}, "at_a_lower_density_in_r2SCAN": {"dopant_density_in_1e14_per_cm2": 0.65, "segregation_energy_eV": {"from the interior of Si": -0.39, "from the interior of C49-TiSi₂": -1.0}, "electron_barrier_shift_eV": -0.01, "neighbours_at_the_interface": "3 Si at 1.95 Å and 1 Ti at 2.29 Å"}, "over_all_sorts_of_site_in_r2SCAN": {"lowest_sort": {"at the interface": "as an interstitial", "inside Si": "in place of Si", "inside C49-TiSi₂": "in place of Si"}, "segregation_energy_eV": {"from the interior of Si": -0.89, "from the interior of C49-TiSi₂": -1.39}, "electron_barrier_shift_eV": 0.02}, "sites": [{"relaxed_in": "r2SCAN", "place": "the interior of Si", "sort": "in place of Si", "height_over_the_boundary_A": -14.6, "neighbours": "4 Si at 2.00 to 2.05 Å", "replaces_atom": 52, "counts_as_the_interface": false, "energy_eV": {"r2SCAN": 0.55}}, {"relaxed_in": "r2SCAN", "place": "the interior of Si", "sort": "in place of Si", "height_over_the_boundary_A": -13.8, "neighbours": "4 Si at 1.99 to 2.05 Å", "replaces_atom": 89, "counts_as_the_interface": false, "energy_eV": {"r2SCAN": 0.51, "HSE06": 0.61}}, {"relaxed_in": "r2SCAN", "place": "the sixth atomic layer of Si", "sort": "in place of Si", "height_over_the_boundary_A": -8.3, "neighbours": "4 Si at 1.99 to 2.05 Å", "replaces_atom": 92, "counts_as_the_interface": false, "energy_eV": {"r2SCAN": 0.44}}, {"relaxed_in": "r2SCAN", "place": "the third atomic layer of Si", "sort": "in place of Si", "height_over_the_boundary_A": -4.5, "neighbours": "4 Si at 1.96 to 2.04 Å", "replaces_atom": 120, "counts_as_the_interface": true, "energy_eV": {"r2SCAN": 0.19, "HSE06": 0.28}, "electron_barrier_shift_eV": {"r2SCAN": -0.04, "HSE06": -0.04}}, {"relaxed_in": "r2SCAN", "place": "the second atomic layer of Si", "sort": "in place of Si", "height_over_the_boundary_A": -2.2, "neighbours": "4 Si at 1.90 to 1.98 Å", "replaces_atom": 121, "largest_move_of_another_atom_A": 1.0, "counts_as_the_interface": true, "energy_eV": {"r2SCAN": 0.0, "HSE06": 0.0}, "electron_barrier_shift_eV": {"r2SCAN": -0.03, "HSE06": -0.05}}, {"relaxed_in": "r2SCAN", "place": "the second atomic layer of Si", "sort": "in place of Si", "height_over_the_boundary_A": -2.1, "neighbours": "4 Si at 1.94 to 2.01 Å", "replaces_atom": 113, "counts_as_the_interface": true, "energy_eV": {"r2SCAN": 0.13}, "electron_barrier_shift_eV": {"r2SCAN": -0.08}}, {"relaxed_in": "r2SCAN", "place": "the first atomic layer of Si", "sort": "in place of Si", "height_over_the_boundary_A": -1.4, "neighbours": "3 Si at 1.94 to 1.97 Å and 1 Ti at 2.27 Å", "replaces_atom": 122, "counts_as_the_interface": true, "energy_eV": {"r2SCAN": 0.08, "HSE06": 0.2}, "electron_barrier_shift_eV": {"r2SCAN": -0.02, "HSE06": -0.03}}, {"relaxed_in": "r2SCAN", "place": "the interface", "sort": "as an interstitial", "height_over_the_boundary_A": 0.3, "neighbours": "3 Si at 1.85 to 1.89 Å and 1 Ti at 2.02 Å", "counts_as_the_interface": true, "energy_eV": {"r2SCAN": -0.38, "HSE06": -0.23}, "electron_barrier_shift_eV": {"r2SCAN": 0.02, "HSE06": 0.04}}, {"relaxed_in": "r2SCAN", "place": "the interface", "sort": "as an interstitial", "height_over_the_boundary_A": 0.3, "neighbours": "3 Si at 1.85 to 1.87 Å and 1 Ti at 2.04 Å", "counts_as_the_interface": true, "energy_eV": {"r2SCAN": -0.3}, "electron_barrier_shift_eV": {"r2SCAN": -0.03}}, {"relaxed_in": "r2SCAN", "place": "the interior of C49-TiSi₂", "sort": "in place of Si", "height_over_the_boundary_A": 7.4, "neighbours": "2 Si at 1.98 to 1.99 Å and 6 Ti at 2.42 to 2.76 Å", "replaces_atom": 166, "moved_off_that_site_A": 0.5, "counts_as_the_interface": false, "energy_eV": {"r2SCAN": 1.01, "HSE06": 1.31}}, {"relaxed_in": "r2SCAN", "place": "the interior of C49-TiSi₂", "sort": "as an interstitial", "height_over_the_boundary_A": 11.0, "neighbours": "3 Si at 1.88 to 1.97 Å and 3 Ti at 2.01 to 2.61 Å", "counts_as_the_interface": false, "energy_eV": {"r2SCAN": 1.13}}], "change_in_an_electrons_potential_energy": {"about": "In r²SCAN, with the dopant on that lowest site: the median over the other atoms in slices of 4 Å, against the deep atoms of Si.", "height_over_the_boundary_A": [-30, -26, -21, -17, -14, -10, -6, -2, 2, 7, 10, 13, 17], "eV": [0.0, 0.0, 0.0, 0.0, 0.0, 0.01, 0.01, -0.18, 0.0, 0.02, 0.02, 0.03, 0.03]}, "structures": {"about": "Cartesian positions in Å, both relaxed in r²SCAN. The doped one has the lowest site at the interface, and began from PET-MAD's relaxed structure. Atoms count from 1.", "cell": [[-7.6993, 0.0, 0.0], [1.9248, -10.0016, 0.0], [0.0, 0.0, 61.5552]], "boundary_z": 38.29, "held_atoms": [1, 2, 8, 9, 15, 16, 22, 23, 29, 30, 36, 37, 43, 44, 45, 46, 47, 48, 187, 188, 189, 190, 191, 192, 217, 218, 219, 220, 221, 222], "clean": ["Si -0.001 -6.665 7.995", "Si -5.775 -5.553 8.755", "Si -5.774 -5.554 11.109", "Si -3.849 -4.443 11.895", "Si -3.848 -4.443 14.252", "Si -1.923 -3.332 15.037", "Si -1.922 -3.332 17.394", "Si -1.926 -3.331 7.995", "Si -0.001 -2.219 8.755", "Si 0.000 -2.220 11.109", "Si -5.774 -1.109 11.895", "Si -5.773 -1.109 14.251", "Si -1.923 -10.000 15.037", "Si -1.922 -10.000 17.394", "Si -3.851 -6.665 7.995", "Si -1.926 -5.553 8.755", "Si -1.924 -5.554 11.109", "Si 0.000 -4.443 11.895", "Si 0.002 -4.443 14.251", "Si -5.773 -3.332 15.037", "Si -5.772 -3.332 17.393", "Si -5.775 -3.331 7.995", "Si -3.851 -2.219 8.755", "Si -3.849 -2.220 11.109", "Si -1.924 -1.109 11.896", "Si -1.923 -1.109 14.252", "Si 1.927 -10.000 15.038", "Si 1.928 -10.000 17.395", "Si 1.924 -9.998 7.995", "Si -3.851 -8.887 8.755", "Si -3.849 -8.888 11.109", "Si -1.924 -7.777 11.895", "Si -1.923 -7.777 14.251", "Si 0.002 -6.666 15.036", "Si 0.003 -6.666 17.393", "Si -1.926 -9.999 7.995", "Si -0.001 -8.887 8.755", "Si 0.000 -8.888 11.109", "Si -5.774 -7.777 11.895", "Si -5.773 -7.777 14.251", "Si -3.848 -6.666 15.037", "Si -3.846 -6.667 17.394", "H -0.001 -6.665 6.500", "H -1.926 -3.330 6.500", "H -3.851 -6.664 6.500", "H -5.775 -3.331 6.500", "H 1.924 -9.999 6.500", "H -1.926 -9.999 6.500", "Si 0.003 -2.222 18.180", "Si 0.004 -2.222 20.537", "Si -5.770 -1.111 21.324", "Si -5.769 -1.111 23.682", "Si -1.919 -10.001 24.466", "Si -1.918 -10.001 26.824", "Si 0.006 -8.893 27.618", "Si 0.006 -8.895 29.979", "Si -5.766 -7.783 30.764", "Si 0.003 -8.889 18.179", "Si 0.004 -8.889 20.536", "Si -5.770 -7.778 21.322", "Si -5.769 -7.778 23.679", "Si -3.845 -6.667 24.466", "Si -3.845 -6.666 26.824", "Si -1.918 -5.554 27.604", "Si -1.917 -5.554 29.959", "Si 0.003 -4.439 30.752", "Si -3.847 -2.221 18.179", "Si -3.846 -2.222 20.535", "Si -1.921 -1.110 21.320", "Si -1.921 -1.111 23.676", "Si 1.928 -10.001 24.462", "Si 0.002 0.000 26.818", "Si -3.848 -8.892 27.601", "Si -3.850 -8.894 29.955", "Si -1.931 -7.778 30.735", "Si -3.846 -8.889 18.181", "Si -3.845 -8.889 20.538", "Si -1.920 -7.778 21.325", "Si -1.919 -7.777 23.683", "Si 0.008 -6.668 24.471", "Si 0.010 -6.669 26.831", "Si -5.766 -5.555 27.622", "Si -5.763 -5.555 29.986", "Si -3.830 -4.438 30.761", "Si -5.772 -5.556 18.177", "Si -5.770 -5.556 20.534", "Si -3.846 -4.445 21.318", "Si -3.845 -4.446 23.674", "Si -1.920 -3.335 24.456", "Si -1.918 -3.336 26.809", "Si 0.006 -2.226 27.592", "Si 0.007 -2.228 29.944", "Si -5.767 -1.122 30.720", "Si -1.921 -5.556 18.179", "Si -1.920 -5.556 20.536", "Si 0.005 -4.446 21.322", "Si 0.007 -4.447 23.679", "Si -5.767 -3.336 24.465", "Si -5.764 -3.336 26.822", "Si -3.837 -2.224 27.603", "Si -3.831 -2.224 29.959", "Si -1.905 -1.123 30.758", "Si -5.770 -7.788 33.127", "Si -3.854 -6.652 33.906", "Si -3.903 -6.689 36.279", "Si -1.950 -5.575 37.093", "Si 0.007 -4.444 33.115", "Si -5.755 -3.335 33.877", "Si -5.786 -3.346 36.238", "Si -3.890 -2.171 37.053", "Si -1.944 -7.780 33.085", "Si -0.020 -6.675 33.853", "Si -0.060 -6.722 36.193", "Si -5.875 -5.585 37.029", "Si -3.820 -4.435 33.125", "Si -1.897 -3.330 33.957", "Si -1.914 -3.309 36.369", "Si 0.056 -2.227 37.164", "Si -5.761 -1.123 33.068", "Si -3.840 -0.012 33.831", "Si -1.936 -9.962 36.165", "Si 0.005 -8.922 37.032", "Si -1.889 -1.117 33.121", "Si -7.656 -0.017 33.910", "Si -5.737 -10.000 36.276", "Si -3.818 -8.893 37.139", "Ti -4.142 -3.458 39.735", "Ti -1.058 -4.261 39.444", "Si -1.122 -6.907 39.541", "Si -4.159 -0.917 39.177", "Si -7.187 -0.156 39.555", "Si -5.681 -7.701 39.475", "Ti -3.443 -0.877 41.830", "Ti -0.305 -1.618 41.628", "Si -0.267 -4.184 41.858", "Si -1.468 -8.237 41.564", "Si -4.550 -7.464 41.687", "Si -5.000 -4.961 41.648", "Ti -0.816 -8.171 44.042", "Ti -5.354 -8.921 43.821", "Si -7.282 -1.511 44.077", "Si -0.793 -5.581 43.731", "Si -3.837 -4.792 43.884", "Si -4.284 -2.286 43.886", "Ti -3.200 -8.528 39.697", "Ti -0.054 -9.269 39.560", "Si -1.963 -1.842 39.566", "Si -3.261 -5.883 39.238", "Si -6.224 -5.092 39.356", "Si -6.692 -2.617 39.425", "Ti -2.472 -5.838 41.818", "Ti 0.650 -6.588 41.524", "Si 0.732 -9.174 41.886", "Si -2.423 -3.238 41.534", "Si -5.503 -2.484 41.699", "Si -4.032 -9.973 41.696", "Ti -1.771 -3.172 44.031", "Ti -6.324 -3.931 43.807", "Si -6.328 -6.514 44.047", "Si -1.753 -0.569 43.748", "Si -2.860 -9.793 43.906", "Si -3.324 -7.278 43.886", "Ti -0.106 -5.492 46.222", "Ti -4.654 -6.237 45.981", "Si -4.651 -8.826 46.272", "Si -0.095 -2.902 45.944", "Si -3.111 -2.116 46.107", "Si -1.643 -9.608 46.103", "Ti -7.094 -2.808 48.412", "Ti -3.942 -3.558 48.177", "Si -3.953 -6.146 48.459", "Si -7.087 -0.218 48.140", "Si -0.476 -9.437 48.313", "Si -0.933 -6.926 48.299", "Ti -6.388 -0.124 50.606", "Ti -3.233 -0.875 50.372", "Si -3.256 -3.481 50.661", "Si -4.458 -7.541 50.327", "Si 0.238 -6.755 50.512", "Si -0.220 -4.249 50.505", "Ti -3.743 -7.435 52.744", "Ti -0.620 -8.188 52.558", "Si -2.566 -0.768 52.875", "Si -3.807 -4.862 52.582", "Si -6.751 -4.078 52.733", "Si -7.208 -1.564 52.727", "Ti -3.010 -4.772 55.021", "Ti 0.145 -5.531 54.774", "Si 0.137 -8.117 55.055", "Si -3.002 -2.185 54.740", "Si -6.012 -1.404 54.901", "Si -4.552 -8.899 54.894", "Ti -1.063 -0.485 46.234", "Ti -5.611 -1.239 45.992", "Si -5.621 -3.829 46.265", "Si 0.877 -7.897 45.940", "Si -2.152 -7.116 46.106", "Si -2.609 -4.609 46.092", "Ti -6.131 -7.806 48.413", "Ti -2.978 -8.558 48.180", "Si -4.915 -1.146 48.461", "Si -6.128 -5.220 48.137", "Si -1.442 -4.439 48.309", "Si -1.895 -1.930 48.301", "Ti -5.425 -5.124 50.606", "Ti -2.271 -5.876 50.370", "Si -2.294 -8.483 50.660", "Si -5.421 -2.540 50.328", "Si -0.726 -1.754 50.511", "Si 0.745 -9.249 50.508", "Ti -4.705 -2.434 52.746", "Ti -1.583 -3.188 52.560", "Si -1.603 -5.770 52.873", "Si -2.844 -9.862 52.582", "Si -5.788 -9.079 52.732", "Si -6.245 -6.565 52.726", "Ti -2.047 -9.773 55.021", "Ti -0.817 -0.530 54.774", "Si -0.825 -3.116 55.055", "Si -2.040 -7.186 54.740", "Si -5.050 -6.405 54.901", "Si -5.515 -3.898 54.894"], "doped": ["Si -0.001 -6.665 8.239", "Si -5.775 -5.553 8.999", "Si -5.824 -5.548 11.353", "Si -3.905 -4.437 12.139", "Si -3.945 -4.433 14.495", "Si -2.025 -3.321 15.280", "Si -2.065 -3.317 17.637", "Si -1.926 -3.331 8.239", "Si -0.001 -2.219 8.998", "Si -0.050 -2.214 11.352", "Si -5.830 -1.103 12.139", "Si -5.869 -1.099 14.495", "Si -2.025 -9.989 15.280", "Si -2.065 -9.985 17.637", "Si -3.851 -6.665 8.239", "Si -1.926 -5.553 8.998", "Si -1.975 -5.548 11.352", "Si -0.056 -4.437 12.139", "Si -0.095 -4.433 14.495", "Si -5.875 -3.321 15.280", "Si -5.915 -3.317 17.637", "Si -5.775 -3.331 8.239", "Si -3.851 -2.219 8.999", "Si -3.900 -2.214 11.353", "Si -1.980 -1.103 12.139", "Si -2.020 -1.099 14.495", "Si 1.824 -9.989 15.280", "Si 1.784 -9.985 17.637", "Si 1.924 -9.998 8.239", "Si -3.851 -8.887 8.998", "Si -3.900 -8.882 11.352", "Si -1.980 -7.770 12.139", "Si -2.020 -7.766 14.496", "Si -0.101 -6.655 15.282", "Si -0.140 -6.650 17.640", "Si -1.926 -9.999 8.239", "Si -0.001 -8.887 8.998", "Si -0.050 -8.882 11.352", "Si -5.830 -7.770 12.140", "Si -5.869 -7.766 14.496", "Si -3.950 -6.655 15.283", "Si -3.990 -6.650 17.640", "H -0.001 -6.665 6.744", "H -1.926 -3.330 6.744", "H -3.851 -6.664 6.744", "H -5.775 -3.331 6.744", "H 1.924 -9.999 6.744", "H -1.926 -9.999 6.744", "Si -0.146 -2.206 18.422", "Si -0.186 -2.202 20.779", "Si -5.966 -1.092 21.564", "Si -6.006 -1.089 23.921", "Si -2.164 -9.976 24.703", "Si -2.206 -9.971 27.057", "Si -0.282 -8.864 27.832", "Si -0.323 -8.863 30.183", "Si -6.114 -7.773 31.008", "Si -0.146 -8.874 18.422", "Si -0.186 -8.870 20.779", "Si -5.965 -7.758 21.562", "Si -6.004 -7.755 23.917", "Si -4.086 -6.643 24.703", "Si -4.124 -6.641 27.058", "Si -2.201 -5.532 27.837", "Si -2.233 -5.537 30.187", "Si -0.315 -4.412 30.957", "Si -3.996 -2.206 18.422", "Si -4.036 -2.202 20.778", "Si -2.117 -1.091 21.564", "Si -2.158 -1.087 23.920", "Si 1.687 -9.978 24.699", "Si -0.278 0.026 27.052", "Si -4.139 -8.864 27.840", "Si -4.186 -8.863 30.194", "Si -2.257 -7.769 30.962", "Si -3.995 -8.874 18.423", "Si -4.035 -8.871 20.779", "Si -2.116 -7.758 21.563", "Si -2.155 -7.753 23.919", "Si -0.234 -6.642 24.701", "Si -0.271 -6.640 27.054", "Si -6.053 -5.536 27.852", "Si -6.085 -5.542 30.210", "Si -4.158 -4.406 30.942", "Si -5.921 -5.538 18.426", "Si -5.960 -5.533 20.784", "Si -4.041 -4.421 21.572", "Si -4.081 -4.416 23.932", "Si -2.163 -3.303 24.724", "Si -2.204 -3.296 27.086", "Si -0.282 -2.183 27.870", "Si -0.324 -2.171 30.233", "Si -6.120 -1.050 31.055", "Si -2.071 -5.538 18.427", "Si -2.110 -5.533 20.785", "Si -0.192 -4.421 21.573", "Si -0.231 -4.414 23.933", "Si -6.010 -3.306 24.726", "Si -6.050 -3.301 27.090", "Si -4.135 -2.175 27.879", "Si -4.177 -2.158 30.246", "Si -2.248 -1.051 31.040", "Si -6.170 -7.792 33.379", "Si -4.236 -6.618 34.008", "Si -4.249 -6.788 36.321", "Si -2.459 -5.420 37.081", "Si -0.336 -4.412 33.299", "Si -6.109 -3.290 34.041", "Si -6.010 -3.341 36.369", "Si -4.185 -1.782 36.901", "Si -2.310 -7.775 33.310", "Si -0.406 -6.634 34.059", "Si -0.570 -6.690 36.394", "Si -6.193 -5.673 37.125", "Si -4.183 -4.389 33.276", "Si -2.253 -3.282 34.051", "Si -2.289 -3.162 36.397", "Si -0.231 -2.385 37.323", "Si -6.187 -1.018 33.439", "Si -4.250 0.048 34.259", "C -2.387 -9.987 36.157", "Si -1.252 -8.866 37.288", "Si -2.298 -1.019 33.417", "Si -8.119 0.049 34.400", "Si -6.095 -10.020 36.957", "Si -3.834 -9.030 37.117", "Ti -4.031 -3.552 39.792", "Ti -0.919 -4.290 39.443", "Si -0.937 -6.903 39.571", "Si -4.033 -0.984 39.160", "Si -6.992 -0.172 39.446", "Si -5.533 -7.685 39.460", "Ti -3.355 -0.879 41.815", "Ti -0.213 -1.636 41.598", "Si -0.159 -4.208 41.862", "Si -1.323 -8.278 41.490", "Si -4.426 -7.495 41.687", "Si -4.893 -4.978 41.722", "Ti -0.729 -8.190 44.016", "Ti -5.267 -8.938 43.794", "Si -7.205 -1.528 44.062", "Si -0.705 -5.595 43.737", "Si -3.737 -4.806 43.910", "Si -4.193 -2.297 43.894", "Ti -3.036 -8.584 39.651", "Ti 0.156 -9.332 39.376", "Si -1.887 -1.915 39.562", "Si -3.164 -5.978 39.304", "Si -6.080 -5.155 39.446", "Si -6.554 -2.678 39.495", "Ti -2.369 -5.855 41.821", "Ti 0.785 -6.612 41.581", "Si 0.850 -9.208 41.806", "Si -2.321 -3.249 41.556", "Si -5.413 -2.497 41.718", "Si -3.935 -9.995 41.672", "Ti -1.687 -3.182 44.037", "Ti -6.234 -3.944 43.816", "Si -6.239 -6.533 44.053", "Si -1.659 -0.577 43.712", "Si -2.771 -9.810 43.888", "Si -3.231 -7.303 43.885", "Ti -0.037 -5.500 46.225", "Ti -4.577 -6.254 45.978", "Si -4.590 -8.842 46.262", "Si -0.020 -2.909 45.942", "Si -3.038 -2.123 46.104", "Si -1.573 -9.619 46.085", "Ti -7.043 -2.816 48.411", "Ti -3.885 -3.565 48.175", "Si -3.901 -6.157 48.457", "Si -7.034 -0.226 48.133", "Si -0.423 -9.449 48.305", "Si -0.882 -6.937 48.296", "Ti -6.355 -0.129 50.604", "Ti -3.194 -0.881 50.366", "Si -3.222 -3.488 50.660", "Si -4.422 -7.546 50.323", "Si 0.274 -6.762 50.510", "Si -0.184 -4.254 50.505", "Ti -3.726 -7.437 52.744", "Ti -0.598 -8.192 52.555", "Si -2.551 -0.772 52.875", "Si -3.786 -4.863 52.580", "Si -6.731 -4.082 52.732", "Si -7.190 -1.566 52.726", "Ti -3.010 -4.772 55.021", "Ti 0.145 -5.531 54.774", "Si 0.137 -8.117 55.055", "Si -3.002 -2.185 54.740", "Si -6.012 -1.404 54.901", "Si -4.552 -8.899 54.894", "Ti -0.998 -0.497 46.219", "Ti -5.541 -1.250 45.980", "Si -5.549 -3.839 46.267", "Si 0.939 -7.911 45.935", "Si -2.077 -7.131 46.098", "Si -2.536 -4.621 46.099", "Ti -6.081 -7.815 48.407", "Ti -2.922 -8.567 48.172", "Si -4.866 -1.155 48.457", "Si -6.070 -5.228 48.135", "Si -1.386 -4.447 48.309", "Si -1.842 -1.935 48.298", "Ti -5.392 -5.131 50.605", "Ti -2.232 -5.882 50.367", "Si -2.263 -8.490 50.659", "Si -5.382 -2.544 50.325", "Si -0.688 -1.760 50.509", "Si 0.779 -9.254 50.504", "Ti -4.687 -2.436 52.745", "Ti -1.561 -3.190 52.557", "Si -1.587 -5.774 52.873", "Si -2.825 -9.865 52.580", "Si -5.768 -9.081 52.729", "Si -6.228 -6.568 52.726", "Ti -2.047 -9.773 55.021", "Ti -0.817 -0.530 54.774", "Si -0.825 -3.116 55.055", "Si -2.040 -7.186 54.740", "Si -5.050 -6.405 54.901", "Si -5.515 -3.898 54.894"]}, "notes_on_the_results": {"warnings": ["At the interface r²SCAN puts C 0.38 eV lower as an interstitial, so the main values aren't those of its lowest site.", "At the interface, the lowest site is a distorted one only at the higher density, and the lower density's values take an undistorted one."]}, "run_times": ["r²SCAN relaxation in our DFT code, 31 runs (222 to 223 atoms): 266 to 961 s each on 16 vCPUs (AMD EPYC).", "search of the dopant's sites with the learned potential PET-MAD (222 atoms): 1,254 s on 16 vCPUs (AMD EPYC).", "r²SCAN single point in our DFT code, 35 runs (2 to 223 atoms): 3 to 855 s each on 16 vCPUs (AMD EPYC, Intel Xeon).", "HSE06 single point in our DFT code, 7 runs (222 to 223 atoms): 427 to 1,035 s each on 60 vCPUs (AMD EPYC, Intel Xeon).", "HSE06 single point in our DFT code, 10 runs (222 to 223 atoms): 229 to 458 s each on 32 vCPUs (AMD EPYC).", "HSE06 single point in our DFT code (2 atoms): 7 s on 16 vCPUs (AMD EPYC).", "HSE06 single point in our DFT code, 3 runs (222 atoms): 5,261 to 6,644 s each on 60 vCPUs (AMD EPYC).", "r²SCAN relaxation in our DFT code, 5 runs (444 atoms): 441 to 984 s each on 32 vCPUs (AMD EPYC).", "r²SCAN single point in our DFT code, 5 runs (444 atoms): 325 to 766 s each on 32 vCPUs (AMD EPYC).", "r²SCAN band edges of a bulk crystal in our DFT code, 2 runs (2 atoms): 5 s each on 16 vCPUs (AMD EPYC).", "HSE06 band edges of a bulk crystal in our DFT code (2 atoms): 7 s on 16 vCPUs (AMD EPYC)."]}